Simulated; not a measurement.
{"formula": "Ba3Sr5Ti8O24", "space_group": "P4/mmm", "property": "large polarons", "method": {"name": "r²SCAN, by Fröhlich's model and Feynman's solution of it, from the band masses, the Born charges and the vibrations at Γ", "program": "dft", "known_error": "In our tests on six simple semiconductors and halides, the electrons' coupling lay within 20% of the value that follows from measurements in five (listed by Devreese, arXiv:cond-mat/0004497) and was half of it in CuCl (whose measured phonon we took from memory), and holes, edges of d or f bands and compounds of Pb, Bi or Po weren't tested."}, "notes": ["Masses are in electron masses, at the polar phonons' energy from each band edge, and α is the Fröhlich coupling. The model leaves out short-range forces, which can trap a carrier whatever its α.", "The remaining notes are on the crystal's structure and ground state.", "The gap in r²SCAN is typically 20 to 30% too narrow, by our tests."], "caution": "Some of these results are doubtful; see the notes after them.", "structure": {"cell": {"a": 7.88, "c": 7.879}, "sites": [["Ba", "1a", 0, 0, 0], ["Ba", "2f", 0, 0.5, 0], ["Sr", "1b", 0, 0, 0.5], ["Sr", "1c", 0.5, 0.5, 0], ["Sr", "1d", 0.5, 0.5, 0.5], ["Sr", "2e", 0, 0.5, 0.5], ["Ti", "8r", 0.2513, 0.2513, 0.2538], ["O", "4j", 0.2534, 0.2534, 0], ["O", "4k", 0.2515, 0.2515, 0.5], ["O", "8s", 0.251, 0, 0.2575], ["O", "8t", 0.2528, 0.5, 0.2554]], "relaxed_in": "r²SCAN", "starting_structure": "a calculated one from the Materials Project"}, "values": {"electron_frohlich_coupling": null, "electron_polaron_binding_meV": null, "electron_polaron_mass_m_e": null, "hole_frohlich_coupling": null, "hole_polaron_binding_meV": null, "hole_polaron_mass_m_e": null, "mean_longitudinal_polar_phonon_meV": null}, "ground_state": {"method": "r²SCAN", "program": "dft", "energy_above_hull_meV_per_atom": 5, "magnetic_order": "none"}, "notes_on_the_results": {"notes": ["A vibration at Γ is imaginary, at 147i cm⁻¹, so the crystal would distort. That vibration's kinetic energy is 59% O and 40% Ti.", "ε∞ is 5.79. What follows is for the undistorted crystal, and leaves out any vibration that stays imaginary with the long wave's own field. By the others, 1/ε∞ − 1/ε₀, as a mean over directions, is 0.181, which is over 1/ε∞, as it can be only in an unstable crystal. The longitudinal polar modes that screen most lie between 58 and 95 meV. Of all this, only ε∞ counts as a value.", "Electrons: the conductivity mass is 0.75, and α uses ⟨√m⟩² = 0.78, over 3 bands. Summed over the polar modes, α is 2.03, and with a mean phonon of 85 meV the length √(ħ/2mω) is 7.6 Å. The polaron is bound by 177 meV, and its mass is 1.1. The bands' mixing, which is left out, would make the polaron heavier. By direction and band, the masses run from about 0.43 to 3.5 or more, so one mass stands for them only roughly. None of these numbers for the electrons counts as a value, since the crystal would distort.", "Holes: the conductivity mass is 1.5, and α uses ⟨√m⟩² = 2.0, over 3 bands. Summed over the polar modes, α is 3.26, and with a mean phonon of 85 meV the length √(ħ/2mω) is 4.8 Å. The polaron is bound by 288 meV, and its mass is 3.1. The bands' mixing, which is left out, would make the polaron heavier. By direction and band, the masses run from about 0.84 to 9.0 or more, so one mass stands for them only roughly. So heavy a carrier, with so short a length, may really be a small polaron, which this model doesn't describe. None of these numbers for the holes counts as a value, since the crystal would distort."]}, "run_times": {"this_property": ["r²SCAN DFPT Γ-point phonons, permittivity and Born charges with their ground state (40 atoms, 36 k-points, further k-points of its own for the field's response): 2.7 min on 16 vCPUs (AMD EPYC).", "r²SCAN single point with band energies (40 atoms, 3×3×3 k-mesh, bands at 49 k-points): 39 s on 16 vCPUs (Intel Xeon).", "Together these used 53 vCPU-minutes."]}}